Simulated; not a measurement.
{"formula": "PuH3", "space_group": "P6_3/mmc", "property": "refractive index and optical absorption", "method": {"name": "r²SCAN by independent particles, moved to HSE06's gap, without excitons, local fields, phonons or spin–orbit coupling", "program": "dft", "known_error": "In our test on PbTe, whose gap spin–orbit coupling nearly closes, this method falsely made it a solar cell of 28% efficiency."}, "notes": ["Spin–orbit coupling, which is left out, splits a partly filled f shell, and may change the gap and this spectrum markedly.", "The onsets share the error of HSE06's gap. We have no test on such magnets, and in our tests on four magnetic dioxides of actinides HSE06 missed the measured gap by 0.3 eV on average.", "The remaining notes are on the crystal's structure and ground state.", "A partly filled 5f shell has several states in r²SCAN, and a calculation can end in one that is up to 0.1 eV per atom above the lowest, with another gap and another ranking of the magnetic orders.", "r²SCAN puts the filled 5f levels of plutonium too high and the empty ones too low, so the real gap may be much wider than r²SCAN's.", "With spin–orbit coupling a gap in r²SCAN is usually too narrow, so it needn't be nearer the real one than the gap without.", "r²SCAN can choose the wrong magnetic order, or give one to a crystal that really has none."], "caution": "Some of these results are doubtful; see the notes after them.", "structure": {"cell": {"a": 3.752, "c": 6.714}, "sites": [["Pu", "2c", "1/3", "2/3", 0.25], ["H", "2b", 0, 0, 0.25], ["H", "4f", "1/3", "2/3", 0.5922]], "relaxed_in": "r²SCAN", "starting_structure": "a calculated one from the Materials Project"}, "values": {"refractive_index_at_long_wavelengths": 2.96, "electronic_permittivity": 8.78, "refractive_index_at_589_nm": 2.94, "refractive_index_at_589_nm_by_polarisation": {"across c": 2.81, "along c": 3.19}, "birefringence_at_long_wavelengths": 0.374, "birefringence_at_589_nm": 0.378, "abbe_number": null, "onset_of_direct_absorption_at_1_per_μm_eV": 1.08, "onset_above_band_gap_eV": 0.0, "onset_of_direct_absorption_at_10_per_μm_eV": 1.18, "direct_absorption_at_589_nm_per_μm": 15, "efficiency_of_an_ideal_solar_cell_0.5_μm_thick_by_direct_absorption_percent": 32.3}, "ground_state": {"method": "r²SCAN", "program": "dft", "energy_above_hull_meV_per_atom": 0, "magnetic_order": "antiferromagnetic"}, "notes_on_the_results": {"notes": ["Spin–orbit coupling takes much of r²SCAN's gap, so this spectrum, which lacks it, may be far from the real one.", "Every transition is moved up by 0.91 eV, which makes the least direct gap 1.08 eV, as in HSE06. That is also its band gap.", "The transition across r²SCAN's least direct gap, at K, is weak: its Kane energy 2|p|²/m is 0.33 eV, as a mean over polarisations (0.50 across c and 0.00 along c). No transition at that point up to 3.0 eV higher has a mean Kane energy of 1 eV.", "Some polarisation reaches 1 per μm at 1.08 eV, and at 1.25 eV all of them do, a spread of 0.17 eV. By axis, it is first reached at 1.08 eV across c and 1.25 eV along c.", "Up to 8 eV, the mean ε₂, smoothed, has peaks of 5.0 at 1.3 eV, 6.4 at 2.3 eV, 6.6 at 5.7 eV and 7.2 at 6.6 eV.", "Light of 589 nm lies above the direct gap, so the index there is the real part of a complex one, which we haven't tested and which can change fast with the wavelength. The mean index doesn't rise from 656 nm to 486, where it is 2.93 and 2.49, so it has no Abbe number.", "Sunlight (AM1.5G) offers 44.6 mA/cm² above the band gap of 1.08 eV, of which a film 500 nm thick on a mirror, with no reflection at its front, absorbs 44.6. With only the radiative loss of a perfect absorber with that gap, a film's efficiency would be 32.3%. That is as uncertain as the absorption near the edge.", "The shift exceeds the gap that it corrects, so the strength of the absorption near the edge is uncertain. Where that absorption is strong, the index is uncertain too, even at long wavelengths. In a magnet one shift for all transitions is crude, and those within an ion's own shell, which colour many such crystals, are missing. With Pu, spin–orbit coupling could lower the edge by as much as 1.2 eV. If p, d or f levels of Pu form a band edge, spin–orbit coupling mixes them, which can brighten a weak or forbidden transition, though not one that parity forbids, and can shrink the spread between polarisations. r²SCAN misplaces the f levels of Pu, so the transitions from or to them are unreliable.", "The remaining notes are on the crystal's structure and ground state.", "The ground state's moments on plutonium are the spins alone, without the orbital moments that spin–orbit coupling brings. The real moments on plutonium, and their order, may be quite different, or they may vanish."]}, "run_times": {"this_property": ["HSE06 single point with band energies, 2 runs (8 atoms, 108 k-points, bands at 2 k-points, spin-polarised): 24 to 32 s each on 16 vCPUs (AMD EPYC).", "PBEsol+U single point, 2 runs (8 atoms, 48 k-points, spin-polarised): 2 to 4 s each on 4 vCPUs (AMD EPYC).", "PBEsol+U search for the lowest filling of the orbitals (8 atoms, 48 k-points, spin-polarised, light settings): 3 s on 4 vCPUs (AMD EPYC).", "r²SCAN single point with independent-particle optics, 2 runs (8 atoms, 600 k-points, spin-polarised): 34 s (1 k-point for the optics, 34 empty bands) and 5.4 min (45 empty bands) on 4 vCPUs (Intel Xeon).", "Together these used 39 vCPU-minutes."]}}